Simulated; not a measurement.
{"formula": "Bi2TeO6", "space_group": "P2_1/c", "property": "Seebeck coefficient against doping and temperature", "of": {"carriers": "electrons"}, "method": {"name": "Boltzmann equation at a constant relaxation time, on r²SCAN's bands with spin–orbit coupling", "program": "The DFT code and BoltzTraP2 26.3.1", "known_error": "In our only tests with gaps over 1 eV in r²SCAN, on three oxides and TiCoSb, whose gaps reach 2.2 eV, it fell short of all 14 measured coefficients, typically by a third."}, "notes": ["BoltzTraP2 interpolated the bands from 252 k-points that symmetry leaves distinct, and misses further points near the edges by about 3 meV.", "Each mass is that of one parabolic band with as many electrons and the same conductivity or Seebeck coefficient.", "The values without an axis are for grains of all orientations side by side. In so low a symmetry the axes are the conductivity's principal ones, which are found anew at each doping and temperature.", "While one sign of carrier conducts, the coefficient depends on how the relaxation time changes with energy, and not on its length. The second set of values has scattering in proportion to the density of states, which in doped crystals missed measurements by more, nearly always falling short, and sometimes had the wrong sign.", "The highest power factor is sought among the dopings of 10¹⁷ to 10²¹ per cm³ that give the coefficient the carriers' own sign, and leave the Fermi level within 0.5 eV of the gap.", "Doping only moves the Fermi level in the static crystal's bands, which is crude at 10²¹ per cm³. Phonon drag and polarons are left out, and whether the crystal can be so doped or so heated isn't calculated.", "The remaining notes are on the crystal's structure and ground state.", "With spin–orbit coupling a gap in r²SCAN is usually too narrow, so it needn't be nearer the real one than the gap without."], "caution": "The crystal's structure or ground state is in some doubt; see the notes after the results.", "values": {"net_doping_per_cm3": [1e+18, 1e+19, 1e+20, 1e+21], "seebeck_coefficient_microvolt_per_K": {"300 K": [-691, -492, -297, -118], "600 K": [-758, -559, -361, -165], "900 K": [-784, -586, -387, -187]}, "seebeck_coefficient_with_scattering_by_density_of_states_microvolt_per_K": {"300 K": [-635, -437, -244, -88], "600 K": [-736, -538, -342, -161], "900 K": [-783, -584, -387, -195]}, "seebeck_coefficient_by_axis_microvolt_per_K": {"best conducting": {"300 K": [-696, -498, -302, -120], "600 K": [-754, -556, -357, -158], "900 K": [-775, -577, -378, -176]}, "second": {"300 K": [-683, -485, -289, -114], "600 K": [-757, -559, -361, -167], "900 K": [-785, -586, -388, -188]}, "third": {"300 K": [-676, -478, -283, -123], "600 K": [-784, -586, -389, -205], "900 K": [-836, -638, -440, -247]}}, "conductivity_over_relaxation_time_1e18_per_ohm_m_s": {"300 K": [0.013, 0.12, 1.2, 11], "600 K": [0.0097, 0.097, 0.96, 8.7], "900 K": [0.0081, 0.081, 0.8, 7.4]}, "conductivity_over_relaxation_time_by_axis_1e18_per_ohm_m_s": {"best conducting": {"300 K": [0.024, 0.24, 2.4, 21], "600 K": [0.019, 0.19, 1.9, 17], "900 K": [0.015, 0.15, 1.5, 14]}, "second": {"300 K": [0.01, 0.1, 0.99, 8.0], "600 K": [0.0076, 0.076, 0.75, 6.8], "900 K": [0.0063, 0.063, 0.63, 5.8]}, "third": {"300 K": [0.0033, 0.033, 0.31, 2.4], "600 K": [0.0026, 0.026, 0.26, 2.4], "900 K": [0.0026, 0.026, 0.26, 2.6]}}, "fermi_level_above_the_conduction_band_bottom_eV": {"300 K": [-0.15, -0.09, -0.02, 0.06], "600 K": [-0.35, -0.23, -0.11, 0.03], "900 K": [-0.57, -0.39, -0.21, -0.01]}, "conductivity_mass_in_electron_masses": {"300 K": [2.2, 2.3, 2.3, 2.7], "600 K": [2.9, 2.9, 2.9, 3.2], "900 K": [3.5, 3.5, 3.5, 3.8]}, "seebeck_mass_in_electron_masses": {"300 K": [4.6, 4.6, 4.6, 4.4], "600 K": [3.9, 3.9, 3.8, 3.5], "900 K": [3.2, 3.2, 3.1, 2.9]}, "highest_power_factor_over_relaxation_time_1e10_W_per_m_K2_s": {"300 K": 16, "600 K": 24, "900 K": 26}, "doping_at_that_power_factor_per_cm3": {"300 K": 5e+20, "600 K": 8e+20, "900 K": 9e+20}, "seebeck_coefficient_at_that_power_factor_microvolt_per_K": {"300 K": -163, "600 K": -184, "900 K": -194}, "gap_of_these_bands_eV": 3.67}, "structure": {"cell": {"a": 5.453, "b": 6.813, "c": 9.426, "beta": 123.48}, "sites": [["Bi", "4e", 0.2901, 0.1055, 0.7693], ["Te", "2a", 0, 0, 0], ["O", "4e", 0.1354, 0.0913, 0.2248], ["O", "4e", 0.2648, 0.7799, 0.0977], ["O", "4e", 0.3117, 0.1455, 0.0067]], "relaxed_in": "r²SCAN", "starting_structure": "a calculated one from the Open Quantum Materials Database"}, "ground_state": {"method": "r²SCAN", "program": "dft", "energy_above_hull_meV_per_atom": 27, "magnetic_order": "none"}, "notes_on_the_results": {"notes": ["The bands have a gap of 3.67 eV, against a gap of 4.07 eV without spin–orbit coupling.", "Within 0.3 eV of their bottom, the conduction bands have minima at a point near k = (0.19, 0.35, −0.15) (2 valleys) and at the zone-boundary point k = (0.5, 0, 0) (one valley, 0.06 eV higher). Here k is in the reciprocal axes of the conventional cell. Valleys with a barrier of under 15 meV between them count as one.", "The remaining notes are on the crystal's structure and ground state.", "The crystal's relaxation moved far from the starting structure.", "The crystal lies 27 meV per atom above another structure of this formula, one from our own calculations in space group P2_1/c too but with its atoms arranged differently.", "Another structure of this formula, one from the Materials Project in space group Cmce, lies 19 meV per atom below the crystal.", "Without spin–orbit coupling, a wide gap in r²SCAN of an oxide of Bi is typically within about 10% of the measured edge of absorption."]}, "run_times": {"this_property": ["r²SCAN+SOC single point with band energies, 3 runs (18 atoms, 36 k-points): from 32 s (bands at 48 k-points) to 66 s (bands at 122 k-points) on 16 vCPUs (AMD EPYC), summing to 2.7 min.", "BoltzTraP2, band interpolation and Boltzmann transport (18 atoms, 17 bands, 252 irreducible k-points): 5 s on 4 vCPUs (AMD EPYC).", "BoltzTraP2, band interpolation and search for valleys (18 atoms, 17 bands, 252 irreducible k-points): 3 s on 4 vCPUs (AMD EPYC).", "Together these used 43 vCPU-minutes."]}}